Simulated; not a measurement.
{"material": "A free film of polar orthorhombic (Pca2₁) Hf0.5Zr0.5O2 with (111) faces, 5 layers of cations thick, at its crystal's own lattice, with 4 × (O replaced by NH) on each face of the cell", "series": ["A free film of polar orthorhombic (Pca2₁) Hf0.5Zr0.5O2 with (111) faces, 5 layers of cations thick, at its crystal's own lattice, with both faces ended alike. What changes is the ending.", "A free film of a compound in the phase polar orthorhombic (Pca2₁) with (111) faces, 5 layers of cations thick, at its crystal's own lattice, with 4 × (O replaced by NH) on each face of the cell. What changes is the compound.", "A free film of Hf0.5Zr0.5O2 with faces that come from the fluorite cube's {111}, 5 layers of cations thick, at its crystal's own lattice, with 4 × (O replaced by NH) on each face of the cell. What changes is the phase and its face.", "A free film of polar orthorhombic (Pca2₁) Hf0.5Zr0.5O2 with (111) faces, 5 layers of cations thick, at its crystal's own lattice, with n × (O replaced by NH) on each face of the cell. What changes is the number n."], "method": "Plane-wave PAW DFT in VASP 6.6.1, with static nuclei and a 600 eV cutoff, on a neutral periodic film of Zr10Hf10O32N8H8 with 14 Å of vacuum and a dipole correction. It was cut from the crystal's r²SCAN+rVV10 structure (indexed on a cell of 5.248, 5.039 and 5.061 Å at 90.0°, 90.2° and 90.0°), with a face of 7.142 × 7.275 Å at 60.9°. Hf and Zr fill alternate planes, which cross the film. Energies are on a 1×2 k-mesh that is shifted off Γ. Levels are on a 2×2 one with Γ, which can miss a band's edge, and so are HSE06's energies, as differences from r²SCAN+rVV10's. One-shot HSE06 is HSE06's energy and levels on r²SCAN+rVV10's orbitals, without self-consistency. There is no vibrational energy, substrate or electrode. The learned potential PET-MAD, with an electrostatic term of ours, relaxed 1637 arrangements of a face on 1 cut of the crystal, with the inside held, and then 46 whole films. It also relaxed 4 starts made from the forms that like films take at another thickness or strain, in a smaller cell or in a like compound, or from its own with Hf and Zr exchanged. This film comes from such a start. With steps from PET-MAD, r²SCAN+rVV10 relaxed 6 structures, and this is the lowest that keeps the phase. The others ended +0.07, +0.61, +0.64, +0.65 and +0.71 eV from it. No larger cell was searched, and no other phase unless this film or a like one fell into it. Every atom was free, with no symmetry. The other functionals' values are single points on that structure and on its crystal's. By our own marks, a film keeps its phase if at most a twentieth of its middle layers' bonds break, as few are new, and as vectors they lie within 0.35 Å of the crystal's on average. A bond that moves by over 1.2 Å counts as broken.", "known_errors": ["We have no measured energy for this sort of ending.", "The crystals' ionisation energies in HSE06, one-shot or self-consistent, against 9 from photoemission on oxides and GaN: 7% off on average (our mark is 10%), and 3 are too large in size; the changes between them are 71% off (mark 50%), and 24 of 27 go the right way. This missed our marks.", "A search with twice the effort, from another seed, found a lower form, by over 0.02 J/m², in 3 of 34 films with an ending or moved ions that keep their phase. The largest gain was 0.09 J/m², or 8% of their mean surface energy.", "The records give the forms so found, but a film with no such start may have missed as much.", "With hydrogen on the faces, the levels depend on which of several nearly tied arrangements is lowest. In 33 of our first 94 watered films with several forms, those within 0.1 eV of each other differed by over 0.5 eV in the vacuum's step, and by up to 1.9 eV, or 30% of an ionisation energy.", "In PBEsol, Quantum ESPRESSO's energies for each area differ from VASP's by 1.1% on average, in 82 of our bare films.", "On average over the 306 of our bare Hf0.5Zr0.5O2 films that had both, one-shot HSE06 differs from self-consistent HSE06 by 0.2% in the energy for each area, +0.05 eV (+0.6%) in the ionisation energy and +0.13 eV (+2.4%) in the gap."], "doubts": ["Some of these results are doubtful; see the notes after them."], "thickness_at_the_crystal's_density_nm": 1.47, "r²SCAN+rVV10_phase": "Of the 53 bonds that its middle has as cut, it has broken 0, and it has made 0 new. As vectors they lie 0.12 Å from the crystal's. The coordination there is 6.6. So it keeps its phase.", "energies": {"about": "The film's energy over that of its crystal and the gases, for the area of its two faces, so it's their mean. The cell takes up 8 NH3 and gives off 8 H2O, as free molecules at 0 K.", "excess_energy_J_per_m2": {"r²SCAN+rVV10": 3.172, "r²SCAN": 2.972, "PBEsol": 2.714, "LDA": 2.952, "one-shot HSE06": 2.73, "spread_as_percent_of_the_main_value": 14}, "the_compound's_usual_phase": "monoclinic (P2₁/c)", "the_film's_energy_over_that_phase's_crystal_and_the_gases_meV_per_cation": {"r²SCAN+rVV10": 937.2, "r²SCAN": 896.6, "PBEsol": 824.1, "LDA": 879.5, "one-shot HSE06": 839.5}, "its_own_crystal's_part_of_that_meV_per_cation": {"r²SCAN+rVV10": 38.7, "r²SCAN": 54.6, "PBEsol": 55.2, "LDA": 43.3, "one-shot HSE06": 66.1}, "coverage": "8.81 × (O replaced by NH) per nm²", "energy_of_the_change_from_the_bare_film_eV": {"for": "each (O replaced by NH)", "r²SCAN+rVV10": 1.069, "r²SCAN": 1.104, "PBEsol": 0.966, "LDA": 0.964, "one-shot HSE06": 1.016, "methods_agree_on_the_sign": "yes"}}, "r²SCAN+rVV10_stress": {"about": "The film's stress beyond its crystal's, as the mean of its two faces. It's positive where a face would shrink, and x is along the cell's first axis.", "excess_stress_N_per_m": {"xx": 0.84, "yy": 1.98, "xy": 0.06}}, "r²SCAN+rVV10_polarisation": {"the_crystal's_bound_charge_by_formal_charges": "0.87 e on each face of the cell (31 μC/cm²), positive on the bottom", "cations'_mean_shift_against_the_anions_along_x_y_and_the_normal_A": {"in_the_crystal": [0.204, -0.127, -0.16], "in_the_film's_middle": [0.201, -0.103, -0.055]}, "about_that_shift": "The film's is the crystal's, plus the mean change in each middle cation's offset from the centre of the 8 anions that are its nearest in the unstrained crystal. ", "that_shift_in_the_middle_along_the_crystal's_as_percent_of_it": 76}, "levels_eV": {"the_top's_vacuum_over_the_bottom's": {"r²SCAN+rVV10": 1.32, "r²SCAN": 1.32, "PBEsol": 1.21, "LDA": 1.24}, "about_the_edges": "Against the vacuum beside each face. The film's own edges are its last filled and first empty levels, wherever in the film they lie. The crystal's edges are those of the bulk, placed by the mean potential at the middle layers' cations, so they leave out surface states and confinement.", "the_film's_own_edges": {"r²SCAN+rVV10": {"top": {"ionisation_energy": 5.28, "electron_affinity": 2.33}, "bottom": {"ionisation_energy": 3.96, "electron_affinity": 1.02}, "gap": 2.94}, "one-shot HSE06": {"top": {"ionisation_energy": 5.84, "electron_affinity": 2.16}, "bottom": {"ionisation_energy": 4.52, "electron_affinity": 0.84}, "gap": 3.68}}, "the_crystal's_edges": {"r²SCAN+rVV10": {"top": {"ionisation_energy": 6.11, "electron_affinity": 1.56}, "bottom": {"ionisation_energy": 4.79, "electron_affinity": 0.24}, "gap": 4.55}, "one-shot HSE06": {"top": {"ionisation_energy": 6.86, "electron_affinity": 1.08}, "bottom": {"ionisation_energy": 5.54, "electron_affinity": -0.24}, "gap": 5.78}}, "change_in_the_crystal's_ionisation_energy_from_the_bare_film_as_the_faces'_mean": {"r²SCAN+rVV10": -1.86, "one-shot HSE06": -1.86, "methods_agree_on_the_sign": "yes"}}, "r²SCAN+rVV10_structure": {"about": "Coordinations are Hoppe's effective ones, with their weighted bond lengths. An anion's charge is Bader's, with its hydrogens'. A face's anions are those down to 1.2 Å under its outer layer of cations.", "space_group_within_0.05_A": "P1", "its_cut_leaves_two_like_faces": false, "the_crystal": {"coordination": 6.8, "bond_A": 2.139, "bader_charge_e": 2.67, "anions": ["4 O on 3 cations at 2.11 Å, -1.33 e", "4 O on 4 cations at 2.18 Å, -1.35 e"]}, "layers_of_cations_from_the_top": {"coordination": [5.9, 6.7, 6.6, 6.8, 5.5], "bond_A": [2.147, 2.149, 2.131, 2.135, 2.146], "bader_charge_e": [2.56, 2.63, 2.67, 2.67, 2.55]}, "spacings_between_them_A": [2.861, 2.962, 2.966, 2.893], "their_changes_from_the_crystal's_percent": [-3.0, 0.4, 0.6, -1.9], "each_face's_anions_and_any_foreign_ones_inside": {"top": ["1 N on 4 cations at 2.13 Å, -1.67 e", "2 NH2 on 2 cations at 2.31 Å, -0.65 e", "4 O on 3 cations at 2.16 Å, -1.34 e", "1 O on 4 cations at 2.16 Å, -1.34 e"], "bottom": ["1 N on 4 cations at 2.10 Å, -1.65 e", "2 NH on 3 cations at 2.29 Å, -1.25 e", "1 NH2 on 2 cations at 2.39 Å, -0.69 e", "3 O on 3 cations at 2.14 Å, -1.35 e", "1 O on 4 cations at 2.19 Å, -1.35 e"], "inside": ["1 N on 4 cations at 2.11 Å, -1.66 e"]}, "cell_A": [[7.142, 0.0, 0.0], [3.541, 6.355, 0.0], [0.0, 0.0, 30.0]], "fractional_positions": {"H": "0.2081 0.1911 0.7670; 0.2815 0.3687 0.7627; 0.6723 0.1090 0.7616; 0.7885 0.8533 0.7598; 0.2975 0.9267 0.2403; 0.3069 0.3889 0.2372; 0.7751 0.8952 0.2344; 0.0417 0.0450 0.2330", "N": "0.2388 0.2775 0.7444; 0.7392 0.9839 0.7405; 0.6698 0.6965 0.6805; 0.9966 0.5354 0.6234; 0.9766 0.5683 0.3302; 0.3071 0.3944 0.2712; 0.7740 0.8968 0.2684; 0.1557 0.9907 0.2574", "O": "0.3053 0.8703 0.7241; 0.7998 0.3244 0.7181; 0.1340 0.6536 0.7048; 0.5188 0.2640 0.6665; 0.1353 0.1690 0.6664; 0.9287 0.9539 0.6393; 0.4033 0.6433 0.6289; 0.4714 0.9983 0.6192; 0.8011 0.3370 0.5986; 0.3441 0.3558 0.5763; 0.7924 0.8707 0.5682; 0.1776 0.9521 0.5643; 0.5942 0.6424 0.5386; 0.0681 0.3291 0.5269; 0.6531 0.2253 0.5232; 0.1367 0.6737 0.5214; 0.4657 0.0227 0.4992; 0.9980 0.0362 0.4784; 0.4503 0.5501 0.4689; 0.8418 0.6388 0.4650; 0.2572 0.3284 0.4383; 0.7249 0.0163 0.4283; 0.3126 0.9053 0.4264; 0.7975 0.3602 0.4230; 0.1253 0.7086 0.3973; 0.6520 0.7224 0.3807; 0.1169 0.2175 0.3718; 0.5002 0.3199 0.3648; 0.9118 0.0260 0.3390; 0.3930 0.6910 0.3276; 0.4578 0.0383 0.3257; 0.7734 0.3941 0.2868", "Hf": "0.9964 0.9971 0.7012; 0.9867 0.4760 0.6923; 0.6735 0.6752 0.6057; 0.6523 0.1646 0.6022; 0.3322 0.3560 0.5044; 0.3153 0.8475 0.5033; 0.9894 0.0390 0.4071; 0.9785 0.5234 0.4028; 0.6639 0.7122 0.3102; 0.6225 0.2129 0.3032", "Zr": "0.4817 0.5516 0.6944; 0.4651 0.0176 0.6924; 0.1460 0.2206 0.5968; 0.1332 0.6982 0.5939; 0.8070 0.8985 0.4994; 0.7944 0.3933 0.4966; 0.4645 0.5808 0.4007; 0.4565 0.0683 0.3977; 0.1055 0.7450 0.3048; 0.1208 0.2609 0.3044"}}, "notes_on_the_results": {"doubts": ["By formal charges, the crystal's polarisation and any moved ions leave over 11 μC/cm² on each face. So its energy and stress include those of the field and the changed polarisation throughout it, and aren't its faces' own."]}, "run_times": ["a crystal's r²SCAN+rVV10 relaxation in VASP, with steps from PET-MAD, 2 runs (12 atoms): 255 to 281 s each on 16 vCPUs (AMD EPYC, Intel Xeon).", "a search of the faces with the learned potential PET-MAD, 5 runs (60 to 68 atoms): 336 to 771 s each on 16 vCPUs (AMD EPYC, Intel Xeon).", "a film's r²SCAN+rVV10 relaxation in VASP, with steps from PET-MAD, 9 runs (60 to 68 atoms): 600 to 1,216 s each on 16 vCPUs (AMD EPYC, Intel Xeon).", "relaxations with the learned potential PET-MAD, 3 runs (60 to 68 atoms): 33 to 122 s each on 8 vCPUs (AMD EPYC, Intel Xeon).", "a film's single points in VASP, in r²SCAN+rVV10, r²SCAN, PBEsol and the LDA, with Bader's charges by critic2, 2 runs (60 to 68 atoms): 1,133 to 1,193 s each on 16 vCPUs (AMD EPYC).", "a film's one-shot HSE06 single point in VASP, after one in r²SCAN+rVV10, 2 runs (60 to 68 atoms): 1,183 to 2,128 s each on 16 vCPUs (AMD EPYC, Intel Xeon).", "a crystal's single points in VASP, in r²SCAN+rVV10, r²SCAN, PBEsol and the LDA, with Bader's charges by critic2 (12 atoms): 248 s on 8 vCPUs (AMD EPYC).", "a crystal's one-shot HSE06 single point in VASP, after one in r²SCAN+rVV10, 3 runs (12 atoms): 174 to 248 s each on 8 vCPUs (AMD EPYC).", "a crystal's single points in VASP, in r²SCAN+rVV10, r²SCAN, PBEsol and the LDA, with Bader's charges by critic2, 2 runs (12 atoms): 169 to 322 s each on 16 vCPUs (AMD EPYC).", "a molecule's r²SCAN+rVV10 relaxation in VASP, and its single points in the other functionals, 2 runs (3 to 4 atoms): 344 to 457 s each on 16 vCPUs (AMD EPYC, Intel Xeon)."]}